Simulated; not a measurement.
{"formula": "HfTi2Pd4Sb4", "space_group": "I-42m", "property": "quasiparticle band gap", "method": {"name": "G₀W₀ from r²SCAN with the DFT code's correction for the incomplete basis, without phonons or spin–orbit coupling, but for the values that name the coupling", "program": "The DFT code, with the basis correction from", "known_error": "In our tests on 28 compounds of Ti, V or Cr, G₀W₀ from r²SCAN with the basis correction and the self-energy's diagonal alone missed 9 measured band gaps by 0.3 eV on average (by 6% in the median) and by 0.9 at worst, and was too wide in 7 and too narrow in 2. It lay from 0.27 eV below to 2.61 eV above the 19 measured optical gaps, which excitons can lower, and differed from them by 32% in the median. Spin–orbit coupling was included in 24 of those tests."}, "notes": ["For the gap with spin–orbit coupling, each band edge is moved as the coupling moves it in r²SCAN.", "Coordinates of k are in the reciprocal axes of the conventional cell."], "values": {"band_gap_eV": 0.82, "gap_type": "indirect", "valence_top_at": "Γ", "conduction_bottom_at": "zone-boundary point k = (0, 0, 1)", "least_direct_gap_eV": 1.08, "least_direct_gap_at": "Γ", "numerical_error_eV": 0.25, "quasiparticle_weight_at_valence_top": 0.71, "quasiparticle_weight_at_conduction_bottom": 0.69, "gap_between_the_same_states_in_r²SCAN_eV": 0.77, "gap_between_the_same_states_with_bare_exchange_eV": 4.0, "band_gap_with_spin_orbit_eV": 0.76, "least_direct_gap_with_spin_orbit_eV": 1.05}, "structure": {"cell": {"a": 6.233, "c": 12.271}, "sites": [["Hf", "2a", 0, 0, 0], ["Ti", "4d", 0, 0.5, 0.25], ["Pd", "8i", 0.2405, 0.2405, 0.1317], ["Sb", "4c", 0, 0.5, 0], ["Sb", "4e", 0, 0, 0.2608]], "relaxed_in": "r²SCAN", "starting_structure": "a calculated one from the Open Quantum Materials Database"}, "ground_state": {"method": "r²SCAN", "program": "dft", "energy_above_hull_meV_per_atom": 5, "band_gap_eV": 0.77, "band_gap_with_spin_orbit_eV": 0.72, "magnetic_order": "none"}, "notes_on_the_results": {"notes": ["On 64 k-points, with the screening and the empty bands cut off at 100 eV, G₀W₀'s gap is an unconverged 0.97 eV between the final edge states. Extrapolating the mesh, from 32 and 64 points, changes that by 0.00 eV. The DFT code's own correction for the incomplete basis, taken from two further runs on that finer mesh, one without it and one with it and with the program's own choice of bands and screening cutoff, changes it by −0.15 eV. The numerical error is about ±0.25 eV, mostly from the basis. The basis's share of that error isn't measured for this crystal, but is taken as 40% of the correction, and at least 0.25 eV.", "The compact d levels of Pd and Ti converge very slowly with the basis in GW, so where they form a band edge, the gap rests on the DFT code's correction for that basis, and may be off by a few tenths of an eV. Its accuracy isn't established for Pd and Ti, where the error may be larger.", "As is usual, this G₀W₀ takes only the self-energy's diagonal, and linearises the quasiparticle equation. The weights Z are from the runs without the basis correction.", "The DFT code gives the quasiparticle levels and their correction for the basis, and our own scripts extrapolate them in k-points and interpolate them onto a denser mesh of k-points."]}, "run_times": {"this_property": ["G₀W₀@r²SCAN quasiparticle energies with their ground state, 2 runs (11 atoms, 632 bands, 100 eV screening cutoff): 45 s (32 k-points) and 2.1 min (4×4×4 k-mesh) on 16 vCPUs (Intel Xeon).", "r²SCAN single point with band energies, 2 runs (11 atoms, 5×5×5 k-mesh): 17 s (bands at 6 k-points) and 17 s (bands at 2 k-points) on 4 vCPUs (Intel Xeon).", "G₀W₀@r²SCAN quasiparticle energies without the basis correction, with their ground state (11 atoms, 4×4×4 k-mesh, 632 bands, 100 eV screening cutoff): 1.9 min on 4 vCPUs (Intel Xeon).", "G₀W₀@r²SCAN quasiparticle energies with the basis correction, with their ground state (11 atoms, 4×4×4 k-mesh, 431 bands, 100 eV screening cutoff): 1.8 min on 4 vCPUs (Intel Xeon).", "r²SCAN+SOC single point with band energies (11 atoms, 75 k-points, with a search for the band edges over many further k-points): 27 s on 16 vCPUs (Intel Xeon).", "Together these used 70 vCPU-minutes."]}}